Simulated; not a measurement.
{"formula": "ErSeF", "space_group": "Pnma", "property": "band gap", "method": {"name": "HSE06, without phonons or spin–orbit coupling", "program": "our DFT code", "known_error": "In our tests on six semiconductors with 4f electrons in the core, HSE06's gap was narrower than the measured one, mostly an edge of absorption, by 0.35 eV on average and by up to 0.6."}, "notes": ["Real 4f levels can lie within the gap, and absorb light below it.", "The remaining notes are on the crystal's structure and ground state.", "A real form can lie above another if it is made at high pressure or temperature. DFT can also misrank two forms, as r²SCAN puts rutile above anatase, and hcp Co above bcc.", "Er is calculated as trivalent, with its 4f electrons held in the core, so their moment and levels are left out. Its PAW file is pslibrary's, regenerated with an added f projector that was set by agreement with VASP."], "caution": "The crystal's structure or ground state is in some doubt; see the notes after the results.", "structure": {"cell": {"a": 9.887, "b": 4.022, "c": 18.625}, "sites": [["Er", "4c", 0.0751, 0.25, 0.0807], ["Er", "4c", 0.0912, 0.25, 0.4163], ["Er", "4c", 0.2586, 0.25, 0.7381], ["Se", "4c", 0.3343, 0.25, 0.0143], ["Se", "4c", 0.335, 0.25, 0.3398], ["Se", "4c", 0.4969, 0.25, 0.8213], ["F", "4c", 0.1864, 0.25, 0.1952], ["F", "4c", 0.3515, 0.25, 0.6287], ["F", "4c", 0.5073, 0.25, 0.5338]], "relaxed_in": "r²SCAN", "starting_structure": "a measured one from the Crystallography Open Database"}, "values": {"band_gap_eV": 2.9, "gap_type": "direct", "valence_top_at": "Γ", "conduction_bottom_at": "Γ", "least_direct_gap_eV": 2.9}, "ground_state": {"method": "r²SCAN", "program": "our DFT code", "energy_above_hull_meV_per_atom": 21, "band_gap_eV": 2.44, "magnetic_order_without_4f_moments": "none"}, "notes_on_the_results": {"notes": ["The remaining notes are on the crystal's structure and ground state.", "The crystal's relaxation moved far from the starting structure.", "The crystal lies 21 meV per atom above another structure of this formula, in space group Pnma too but with its atoms arranged differently."]}, "run_times": {"this_property": ["Our DFT code, HSE06 single point with band energies (36 atoms, 18 k-points, bands at 7 k-points): 16 min on 32 vCPUs (AMD EPYC)."]}}